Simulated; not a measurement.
{"formula": "Rb2O", "space_group": "Fm-3m", "property": "relaxed structure and ground state", "method": {"name": "PBEsol", "program": "dft", "in_general": "The crystal is relaxed with density functional theory in a plane-wave PAW code, using PBEsol, a GGA functional, with spin. DFT starts from a learned potential's guess (PET-MAD or PET-OMat) where that lies near the starting structure, and from the starting structure too where the guess goes far. A few collinear magnetic orders are tried wherever a moment survives, and the relaxation keeps the starting symmetry unless such an order lowers it. All this is at 0 K, for perfectly ordered crystals, without zero-point energy, spin–orbit coupling, a Hubbard U or long-range dispersion forces."}, "values": {"volume_Å3_per_atom": 24.97, "density_g_per_cm3": 4.14, "formation_energy_eV_per_atom": -0.966, "band_gap_eV": 1.48, "least_direct_gap_eV": 2.2, "magnetic_order": "none"}, "structure": {"cell": {"a": 6.692}, "sites": [["Rb", "8c", 0.25, 0.25, 0.25], ["O", "4a", 0, 0, 0]], "relaxed_in": "PBEsol", "starting_structure": "a measured one from the Crystallography Open Database", "before_relaxation": {"space_group": "Fm-3m", "cell": {"a": 6.74}, "sites": [["Rb", "8c", 0.25, 0.25, 0.25], ["O", "4a", 0, 0, 0]]}}, "measured": ["Measured at an unlisted temperature: a = 6.740 Å (Wyckoff, Crystal Structures, volume 1, 1963; COD 9009067). The relaxed volume is 2.1% smaller."], "notes_on_the_results": {"notes": ["Relaxed Rb₂O: space group Fm-3m, 3 atoms in the primitive cell, 24.97 Å³ per atom, 4.14 g/cm³", "Neighbours: Rb has 4 O at 2.90 Å [RbO₄ tetrahedron]. O has 8 Rb at 2.90 Å [ORb₈ cube]. The shortest Rb–Rb distance is 3.35 Å.", "Formation energy: −0.966 eV per atom, from bcc Rb (space group Im-3m) and O₂ molecules.", "Magnetism: no moments survive from a start with parallel spins.", "Band gap (PBEsol): 1.48 eV, indirect, from X to Γ. The least direct gap is 2.20 eV, at Γ."]}, "run_times": {"this_calculation": ["PBEsol single point, 2 runs (3 atoms): 3 s (5×5×5 k-mesh, spin-polarised) and 3 s (8×8×8 k-mesh) on 4 vCPUs (AMD EPYC).", "PBEsol relaxation (3 atoms, 5×5×5 k-mesh, 4 steps): 3 s on 4 vCPUs (AMD EPYC).", "PBEsol single point with band energies, 2 runs (3 atoms, 5×5×5 k-mesh): 2 s (bands at 11 k-points) and 5 s (bands at 47 k-points) on 4 vCPUs.", "Together these used 64 vCPU-seconds."]}}